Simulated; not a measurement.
{"formula": "NiAl2O4", "space_group": "Cm", "property": "band gap and magnetic moments under pressure", "method": {"name": "r²SCAN+U (U = 2.4 eV on Ni), from cells of slightly less and more volume with the shape and atoms relaxed, at 0 K", "program": "dft", "known_error": "In our tests of r²SCAN on nine mostly stiff crystals without moments, the gap's dE/d ln V was on average 1.0 eV from the measured one and its dE/dP 7 meV per GPa, though a soft crystal's error per GPa can be many times that, and those tests say nothing of a magnet's slopes."}, "notes": ["The remaining notes are on the crystal's structure and ground state.", "In our tests on oxides of divalent Mn or Ni, the gap in r²SCAN with a U was mostly too narrow, by up to 1.8 eV.", "r²SCAN+U can choose the wrong magnetic order, or give one to a crystal that really has none."], "caution": "Some of these results are doubtful; see the notes after them.", "structure": {"cell": {"a": 9.885, "b": 5.718, "c": 13.869, "beta": 90.09}, "sites": [["Ni", "2a", 0, 0, 0], ["Ni", "2a", -0.0063, 0, 0.6252], ["Ni", "2a", 0.1637, 0, 0.1669], ["Ni", "2a", 0.3277, 0, 0.3339], ["Ni", "2a", 0.494, 0, 0.4994], ["Ni", "2a", 0.835, 0, 0.834], ["Al", "2a", 0.3252, 0, 0.7068], ["Al", "2a", 0.3396, 0, 0.9584], ["Al", "2a", 0.6608, 0, 0.0443], ["Al", "2a", 0.6616, 0, 0.6629], ["Al", "2a", 0.6668, 0, 0.2879], ["Al", "2a", 0.9885, 0, 0.3786], ["Al", "4b", 0.084, 0.2479, 0.8348], ["Al", "4b", 0.2417, 0.2515, 0.4991], ["Al", "4b", 0.414, 0.2499, 0.1673], ["O", "2a", 0.0133, 0, 0.7661], ["O", "2a", 0.1609, 0, 0.4247], ["O", "2a", 0.1694, 0, 0.9112], ["O", "2a", 0.3187, 0, 0.5778], ["O", "2a", 0.3397, 0, 0.0884], ["O", "2a", 0.4933, 0, 0.2432], ["O", "2a", 0.5064, 0, 0.7505], ["O", "2a", 0.6583, 0, 0.9119], ["O", "2a", 0.667, 0, 0.4169], ["O", "2a", 0.807, 0, 0.5763], ["O", "2a", 0.8342, 0, 0.089], ["O", "2a", 0.9882, 0, 0.2464], ["O", "4b", 0.0708, 0.2528, 0.0884], ["O", "4b", 0.0947, 0.2697, 0.5822], ["O", "4b", 0.2374, 0.2609, 0.7486], ["O", "4b", 0.257, 0.2524, 0.244], ["O", "4b", 0.399, 0.2532, 0.4224], ["O", "4b", 0.4274, 0.2451, 0.912]], "relaxed_in": "r²SCAN+U (U = 2.4 eV on Ni)", "starting_structure": "a calculated one from the Materials Project"}, "values": {"gap_slope_with_pressure_meV_per_GPa": -2.7, "gap_slope_with_log_volume_eV": 0.6, "least_direct_gap_slope_with_log_volume_eV": 0.64, "log_moment_slope_with_log_volume": 0.03, "hydrostatic_bulk_modulus_GPa": 221}, "ground_state": {"method": "r²SCAN+U", "program": "dft", "energy_above_hull_meV_per_atom": 28, "band_gap_eV": 3.07, "magnetic_order": "antiferromagnetic"}, "notes_on_the_results": {"notes": ["With 2% less and more volume (steps of 0.02 in ln V), and the shape and atoms relaxed, in the same magnetic order, the pressure changes by +4.61 and −4.24 GPa, which is a bulk modulus of 221 GPa. Each 1% of volume changes a by 0.32%, b by 0.34% and c by 0.34%, and the angles too.", "The r²SCAN+U gap changes by −15 meV when squeezed and by +9 meV when stretched, so dE/d ln V is 0.60 eV and dE/dP is −2.7 meV per GPa. The two sides differ, so that slope is rough.", "The least direct gap changes by −16 meV when squeezed and by +10 meV when stretched, so its dE/d ln V is 0.64 eV and its dE/dP is −2.9 meV per GPa. The two sides differ, so that slope is rough.", "The integral of the spin density's size, which is 0.29 μB per atom, changes by −0.06% when squeezed and by +0.05% when stretched, so d ln m/d ln V is 0.03.", "A slope of under 1 eV in the volume is within the method's error, so even its sign is unsure.", "The remaining notes are on the crystal's structure and ground state.", "The crystal lies 28 meV per atom above another structure of this formula, one from OQMD in space group P4_122."]}, "run_times": {"this_property": ["r²SCAN+U relaxation in a fixed cell, 7 runs (84 atoms, 60 k-points, spin-polarised): from 6.6 min (3 steps) to 12 min (5 steps) on 16 vCPUs (AMD EPYC), summing to 71 min.", "r²SCAN+U single point with band energies, 3 runs (84 atoms, 60 k-points, bands at 32 k-points, spin-polarised): 3.0 to 3.5 min each on 16 vCPUs (AMD EPYC), summing to 9.7 min.", "Together these used 22 vCPU-hours."]}}